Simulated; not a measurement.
{"formula": "La4Sn2Si", "space_group": "C2/m", "property": "Bader charges", "method": {"name": "r²SCAN, with Bader's analysis of the density", "program": "our DFT code", "known_error": "In our tests on over 100 crystals, our DFT code's and VASP's mean charges of an element differed by 0.01 e in the median, and by about 0.3 e at most, in perchlorates, where our DFT code's match a calculation with all the electrons."}, "notes": ["Sites are numbered by element in the order of the structure's list, and are given only where an element's atoms differ by 0.05 e or more.", "A Bader charge is not an oxidation state: in a salt it's usually smaller, and in an alloy it also counts how the atoms share the space.", "Our own script averages the atoms' charges, and gives any maximum of the density on a bond between two like atoms of a non-metal or metalloid to those atoms.", "Electrons between the atoms, as in an electride, count as an atom's unless the density has a maximum there.", "The values leave out spin–orbit coupling."], "caution": "The crystal's structure or ground state is in some doubt; see the notes after the results.", "values": {"mean_charges_e": {"La": 1.27, "Sn": -1.58, "Si": -1.9}, "charges_of_unlike_sites_e": {"La1": 1.34, "La2": 1.19}, "mean_basin_volumes_Å3": {"La": 27.2, "Sn": 41.1, "Si": 35.0}}, "structure": {"cell": {"a": 11.986, "b": 4.776, "c": 9.23, "beta": 121.17}, "sites": [["La", "4i", 0.0847, 0, 0.3683], ["La", "4i", 0.3228, 0, 0.9331], ["Sn", "4i", 0.3641, 0, 0.3437], ["Si", "2a", 0, 0, 0]], "relaxed_in": "r²SCAN", "starting_structure": "a calculated one from the Alexandria database"}, "ground_state": {"method": "r²SCAN", "program": "our DFT code", "energy_above_hull_meV_per_atom": 63, "magnetic_order": "ferromagnetic"}, "notes_on_the_results": {"notes": ["The remaining notes are on the crystal's structure and ground state.", "DFT often gives a metal weak moments that the real one lacks, so this one's may not be real."]}, "run_times": {"this_property": ["Our DFT code, r²SCAN single point with Bader charges (7 atoms, 450 k-points, spin-polarised): 57 s on 16 vCPUs (AMD EPYC)."]}}